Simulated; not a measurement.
{"formula": "C2H4CdIN5", "space_group": "P2_1/c", "property": "band gap", "method": {"name": "HSE06, without phonons or spin–orbit coupling, but for the values that name the coupling", "program": "dft", "known_error": "In our tests on ten ionic halides to which it gave 4 to 6 eV, HSE06 was 1.1 to 2.6 eV narrower than the measured band gap."}, "notes": ["HSE06's band edges were sought on its k-mesh, at points where the ground state's bands lie at or near their edges, and where its own levels pointed to a narrower gap. So a place that symmetry doesn't fix is usually taken from those bands, and is only rough.", "The change that spin–orbit coupling makes to the gap is from HSE06 made self-consistent with it.", "Coordinates of k are in the reciprocal axes of the conventional cell."], "structure": {"cell": {"a": 7.044, "b": 9.802, "c": 10.692, "beta": 108.94}, "sites": [["Cd", "4e", 0.2129, 0.0744, 0.1421], ["C", "4e", 0.0243, 0.6649, 0.7732], ["C", "4e", 0.1901, 0.2411, 0.3924], ["N", "4e", 0.0432, 0.6047, 0.6665], ["N", "4e", 0.098, 0.1663, 0.9423], ["N", "4e", 0.1173, 0.2357, 0.2594], ["N", "4e", 0.1358, 0.6359, 0.8992], ["N", "4e", 0.3361, 0.1529, 0.4648], ["H", "4e", 0.091, 0.6788, 0.9708], ["H", "4e", 0.1987, 0.5418, 0.9207], ["H", "4e", 0.3898, 0.1743, 0.563], ["H", "4e", 0.4514, 0.1427, 0.4275], ["I", "4e", 0.3791, 0.5678, 0.2678]], "relaxed_in": "r²SCAN+rVV10", "starting_structure": "a measured one from the Crystallography Open Database"}, "values": {"band_gap_eV": 4.54, "gap_type": "indirect", "valence_top_at": "near k = (0.39, 0, 0.22)", "conduction_bottom_at": "Γ", "least_direct_gap_eV": 4.64, "least_direct_gap_at": "Γ", "band_gap_with_spin_orbit_eV": 4.52, "least_direct_gap_with_spin_orbit_eV": 4.61}, "ground_state": {"method": "r²SCAN+rVV10", "program": "dft", "energy_above_hull_meV_per_atom": 71, "band_gap_eV": 3.58, "band_gap_with_spin_orbit_eV": 3.57, "magnetic_order": "none"}, "run_times": {"this_property": ["HSE06 single point with band energies (52 atoms, 12 k-points, bands at 8 k-points): 35 s on 32 vCPUs (AMD EPYC).", "HSE06 single point with band energies (52 atoms, 6 k-points, bands at 1 k-point): 38 s on 16 vCPUs (AMD EPYC).", "HSE06+SOC single point with band energies (52 atoms, 6 k-points, bands at 1 k-point): 3.0 min on 32 vCPUs (AMD EPYC).", "Together these used 2.1 vCPU-hours."]}}